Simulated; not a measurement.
{"formula": "Hf2Pd5Pt", "space_group": "Pbam", "property": "optical response and colour of a metal", "method": {"name": "r²SCAN", "program": "dft", "known_error": "In our tests on 21 metals, its reflectance near 633 nm missed the measured one by 4 percentage points in the median, but by 19 to 28 in copper, TiN and AuAl₂, and in an earlier test by 38 in VN."}, "notes": ["The spectrum is that of independent particles, without local fields or spin–orbit coupling. The free electrons' damping isn't calculated, but taken as 0.1 eV. The transitions between bands are smeared by 0.1 eV, and their lifetimes, which would smooth peaks and dips, are left out.", "A reflectance is a flat surface's at normal incidence, and the colour is that of its mirror reflection in daylight. They and ε are means over polarisations. The film is free-standing and has that mean ε, and the sunlight is AM1.5G. The sphere is far smaller than the wavelength, and a value for a range is a mean over photon energy.", "The lowest plasmon is taken as the first energy at which ε₁ rises through zero with an ε₂ under 2, or under 5 if that zero is sharp. The strongest peak of energy loss can lie far higher. Over 8 eV ε₁ often grazes zero, so the plasmon can be many eV wide, and another zero could have counted. Its energy hasn't been tested against measurement."], "structure": {"cell": {"a": 5.64, "b": 11.287, "c": 3.977}, "sites": [["Hf", "4g", 0.2458, 0.3758, 0], ["Pd", "2b", 0, 0, 0.5], ["Pd", "4g", 0.2461, 0.1261, 0], ["Pd", "4h", 0.0041, 0.7499, 0.5], ["Pt", "2d", 0, 0.5, 0.5]], "relaxed_in": "r²SCAN", "starting_structure": "a calculated one from the Alexandria database"}, "values": {"unscreened_plasma_energy_of_free_electrons_eV": 2.48, "polarisation_of_plasmon_and_onset": "none, as they are those of the mean ε", "lowest_plasmon_eV": 9.77, "interband_onset_eV": null, "reflectance_percent": {"450 nm": 62, "550 nm": 62, "633 nm": 57, "650 nm": 57}, "permittivity_at_633_nm": {"ε1": 35, "ε2": 29}, "interband_ε2": {"0.5 eV": 2.7, "0.75 eV": 2.2, "1 eV": 5.3, "1.25 eV": 10, "1.5 eV": 14, "2 eV": 31, "3 eV": 30, "5 eV": 8.9}, "colour_CIELAB": {"L*": 82, "a*": -2, "b*": -2, "C*": 3}, "sunlight_absorbed_by_an_opaque_piece_percent": 46, "daylight_through_a_10_nm_film_percent": 9, "width_of_hyperbolic_range_eV": 0.0, "absorption_of_a_small_sphere_in_water_um2_per_um3": {"400 to 700 nm": 5.8, "700 to 1350 nm": 1.2}, "mean_interband_ε2_from_800_to_2500_nm": 6.8}, "ground_state": {"method": "r²SCAN", "program": "dft", "energy_above_hull_meV_per_atom": 6, "magnetic_order": "none"}, "notes_on_the_results": {"notes": ["The free electrons' plasma energy is 2.48 eV (2.5 along a, 2.5 along b and 2.4 along c). The mean ε₁ first rises through zero at 0.45 eV, but with an ε₂ of 9.1 that is too damped to count as a plasmon. The lowest zero that is sharp, or has little loss, is the plasmon at 9.77 eV.", "Up to 8 eV, the mean ε₂ of the transitions between bands has local peaks of 45 at 2.3 eV and 19 at 4.0 eV. It is already over 1 at 0.3 eV, the lowest energy that is looked at, so no onset is given. A clear window, in which it stays under 1 just above the plasmon, is looked for only where the plasmon lies under 5 eV.", "The absorption of a small sphere of it in water has no strong, clear peak between 0.5 and 5 eV, but rises to 53 μm² per μm³ by 5 eV. The sphere's plasmon needs ε₁ near −3.5 and a small ε₂.", "From 3.77 eV to 3.89 eV, ε₁ is negative for one polarisation and positive for another, and that is the widest of several such stretches. But to count as hyperbolic it has to be larger in size than ε₂ in both, and no such range is 0.05 eV wide. Within that stretch it comes nearest at 3.87 eV, where ε is −0.54 + 18i along a, −0.46 + 18i along b and 0.65 + 19i along c."]}, "run_times": {"this_property": ["r²SCAN single point with independent-particle optics (16 atoms, 240 k-points, 120-point k-mesh for the optics, 319 bands, k·p interpolation between the k-points): 9.5 min on 4 vCPUs (Intel Xeon)."]}}